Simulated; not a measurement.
{"formula": "Rb2NbF6", "space_group": "P-3m1", "property": "altermagnetism and spin splitting", "method": {"name": "r²SCAN", "program": "dft", "known_error": "Its classing of a given order agreed with a second analysis for all 137 antiferromagnets in our tests, so it is as sure as the calculated order and structure."}, "notes": ["In the calculated order, spins are opposed in all of the Nb–Nb pairs at 4.62 Å and in none at 6.15 Å. The real crystal's pattern can be another.", "The remaining notes are on the crystal's structure and ground state.", "r²SCAN can choose the wrong magnetic order, or give one to a crystal that really has none."], "caution": "The crystal's structure or ground state is in some doubt; see the notes after the results.", "structure": {"cell": {"a": 6.148, "c": 4.616}, "sites": [["Rb", "2d", "1/3", "2/3", 0.297], ["Nb", "1a", 0, 0, 0], ["F", "6i", 0.1605, 0.8395, 0.7807]], "relaxed_in": "r²SCAN", "starting_structure": "a measured one from the Crystallography Open Database"}, "values": {"is_altermagnet": false, "largest_spin_moment_within_a_sphere_μB": 0.48}, "ground_state": {"method": "r²SCAN", "program": "dft", "energy_above_hull_meV_per_atom": 0, "magnetic_order": "antiferromagnetic"}, "notes_on_the_results": {"notes": ["It isn't an altermagnet, since a translation takes one spin's atoms to the other's, which makes the two spins' bands the same at every k-point. None of the orders that were searched is one.", "The remaining notes are on the crystal's structure and ground state.", "Learned potentials relaxed some other structures of this formula and put them higher, and DFT didn't calculate them, so one may still be lower.", "Without a U, the gap in r²SCAN of a compound with moments on an open d shell can be several times too narrow."]}}